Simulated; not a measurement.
{"property": "capture of carriers at a defect's level", "host": "rock-salt MgO", "formula": "MgO", "space_group": "Fm-3m", "defect": "Tc on a site of Mg", "symbol": "Tc_Mg", "level": "(+1/0)", "series": ["Capture at the levels of Tc_Mg in rock-salt MgO", "Capture at the (+1/0) level of Tc_Mg in rock-salt MgO, alone and with a neighbouring defect", "Capture at the (+1/0) level of defects on a site of Mg in rock-salt MgO", "Capture at the (+1/0) level of Tc on a cation's site, in several hosts"], "method": "Every value is calculated by DFT, and not measured, in our plane-wave PAW DFT code. Each is under its method's name: the screened hybrid HSE06; DD-r²SCAN, which is r²SCAN with a share of 1/ε∞ = 0.333 of unscreened exact exchange; the middle-range hybrid HISS; or plain r²SCAN, whose gap is too narrow. The cell has 160 sites, on r²SCAN's lattice, with one mean-value k-point and smooth cutoffs centred on 510 eV (HSE06 and HISS) and 540 eV (DD-r²SCAN and r²SCAN). Each charge's start came from a search of many sites, shapes and spins in r²SCAN and HSE06. HSE06 relaxed those starts. To find two states that a downhill path joins, one charge's structure is then given the other charge and relaxed. Each method relaxed both states at those spins, and followed each along the line through the minima, with closed shells kept unpolarised. Lower electronic states were searched for at both minima's structures, and not at the other points. The points take a looser SCF tolerance than the default, which moved a test's energy by under 0.2 meV. Where the carrier leaves its orbital on the defect, the difference of the two curves is extended as a straight line. Levels have Kumagai and Oba's correction (Phys. Rev. B 89, 195205), and count from that method's own band edges. The ions beyond the cell are added, as a second vibration that a point charge displaces, to the relaxation energies, Huang–Rhys factors, light, barriers and cross-sections. Cross-sections follow Alkauskas, Yan and Van de Walle (Phys. Rev. B 90, 075202), on each method's anharmonic curves. All take HSE06's electron–phonon coupling with the bands within 26 meV of the edge, uncorrected for the cell's charge, and a point charge's Sommerfeld factor at HSE06's harmonic mean mass. That analysis is by our own code. There is no spin–orbit coupling, dispersion term, vibrational entropy or narrowing of the gap by vibrations.", "lab_check": {"result": "This kind missed most of the marks that were set before it was compared with measurements. Only its levels passed. The figures are HSE06's, mostly for Si, Ge and GaN, and no gate oxide or silicon nitride was checked.", "levels": "Passed in HSE06 and DD-r²SCAN, and missed in the other two. 55 of 57 were found, and missed by 0.13 eV on average (10% of the gap), and by up to 0.67. DD-r²SCAN's missed by 0.13, HISS's by 0.18 and r²SCAN's by 0.28. Differences within a host missed by 0.14 eV, which is 90% of their mean size, though those over 0.2 eV had the right sign in 93% of pairs. The only three in oxides (Ga₂O₃ and ZnO) were all about 0.4 eV too shallow (34 to 71% of their depth). HSE06's gaps of GaN and AlN are 8% too narrow, and the other hybrids' 5 to 16% too wide. Oxides' gaps may be further off.", "relaxation_energies": "Missed. 20 were too large by 0.17 eV on average (53% of the measured mean), as an offset and not a factor, and the other hybrids' were larger still. In GaN about 0.07 eV of that comes from how the measured ones are defined. Changes within a host were good to 28%, and those over 0.1 eV had the right sign in 96% of pairs. Ten phonon energies were 37% too low, largely as they leave out the ions beyond the cell.", "light": "Missed. All 16 energies were too low, by 0.45 eV on average (17%; DD-r²SCAN's missed by 12% and HISS's by 11%) and by up to 1.3 in ZnO, though changes over 0.2 eV within a host all had the right sign. Ten widths in GaN were within 11% on average, but their order was unreliable.", "cross_sections": "Missed badly. 30 of 44 got a value. The 16 that release under three times their relaxation energy were off by a median factor of 10, and by up to 10⁵. The other 14 were off by a median factor of about 6,000, and by up to 10¹⁰ or more, nearly all too low, as were all 7 at attractive centres.", "barriers": "Missed. The cross-sections' own had a value for only 11, which missed by 0.02 eV on average, or as much as their size. Of the 16 classical barriers on the curves, 8 were under 0.1 eV, and the rest were 0.12 to 2.3 eV. So a high barrier or a small cross-section here doesn't show that the real capture is slow."}, "known_error": "A random sample, of 69 levels of 25 defects, was repeated in HSE06 in a cell about twice as large, at one k-point. In gaps over 2 eV the levels moved by 0.3% of the gap on average, the relaxation energies by 1.5% of their mean and the barriers by 5% of theirs. In narrower gaps those were 1.3%, 7% and 27%, the last mostly in a few cases. Cross-sections typically moved under twofold, but at worst by over 10⁵ (in Ge). By the later, fuller set of those repeats, about one in nine distances between the minima, and one in seven Huang–Rhys factors, moved by 10% or more. Searching 26 crossings in all coordinates changed their barriers by about 20% of their mean, and lowered 5 by over 0.1 eV. In a small cell, VASP's HSE06 repeated 172 sums of the two relaxation energies to 0.3% of their mean in the wider gaps, and to 0.5% in the narrower. In one more it ended in another electronic state, and was 55% higher. A barrier that rests on an extended curve is rough. Searching 47 defects again, with three times the random moves, found a state that was over 0.1 eV lower at 5 of their 154 stable charges (3%), all in oxides.", "definitions": "Q is the mass-weighted distance along the straight line from the higher charge's minimum (x = 0) to the lower's (x = 1). A charge's relaxation energy is its energy at the other's structure above its own minimum. Its phonon energy is from the cell's curvature along Q about that minimum, and its Huang–Rhys factor counts the phonons in its relaxation. A barrier on the curves is the least classical energy at which the two states meet, with the carrier at its band's edge. Tunnelling or a crossing off the line can make a real activation energy far lower, and a repulsive centre's field adds to it. Marcus's is (released − λ)²/4λ, for the mean relaxation energy λ, where the two are within twofold. A capture is inverted if it releases more than the final charge's relaxation energy. Light's energies are vertical ones, between the level and that band's edge. They're given where they lie in the gap and both charges keep the carrier on the defect, and don't show that it glows. A width is at half height, for a Gaussian. It takes one vibration along the line for all those in the cell, and so is narrower than they would give wherever soft and stiff ones both take part. A cross-section is for direct capture by many phonons alone, into one final structure, and is the coefficient over √(3kT/m), with the density-of-states mass. It leaves out capture through excited or hydrogen-like states, other vibrations, Auger capture and light, so a real one can be far larger. The carrier is taken to be in its band, though many oxides trap holes by themselves. A host's atom between the sites, with an empty site beside it, has sometimes just swung aside by about 1 Å, with its bonds whole. A small v is a vacancy.", "notes_with_values_in_HSE06_unless_they_name_another_method": ["Some of these results are doubtful; see the notes after them."], "band_gap_eV": {"HSE06": 6.54, "DD-r²SCAN": 8.62, "HISS": 7.81, "r²SCAN": 5.69}, "level_above_valence_band_eV": {"HSE06": 4.1, "DD-r²SCAN": 5.23, "HISS": 4.7, "r²SCAN": 3.42}, "distance_between_the_minima_u½Å": {"HSE06": 1.07, "DD-r²SCAN": 1.09, "HISS": 1.08, "r²SCAN": 1.05}, "longest_move_of_an_atom_Å": {"HSE06": 0.1, "DD-r²SCAN": 0.11, "HISS": 0.1, "r²SCAN": 0.1}, "part_of_each_relaxation_energy_from_ions_beyond_the_cell_eV": 0.42, "states": [{"charge": 1, "net_spin_μB": 2, "structure_in_HSE06": "One Tc lies on a 6-fold site of Mg, with 6 O at 2.05 to 2.12 Å.", "relaxation_energy_eV": {"HSE06": 1.19, "DD-r²SCAN": 1.28, "HISS": 1.27, "r²SCAN": 1.14}, "phonon_energy_meV": {"HSE06": 77, "DD-r²SCAN": 79, "HISS": 80, "r²SCAN": 76}, "Huang_Rhys_factor": {"HSE06": 15.0, "DD-r²SCAN": 16.0, "HISS": 15.0, "r²SCAN": 14.0}}, {"charge": 0, "net_spin_μB": 1, "structure_in_HSE06": "One Tc lies on a 6-fold site of Mg, with 6 O at 2.15 to 2.21 Å.", "relaxation_energy_eV": {"HSE06": 1.21, "DD-r²SCAN": 1.28, "HISS": 1.28, "r²SCAN": 1.17}, "phonon_energy_meV": {"HSE06": 76, "DD-r²SCAN": 78, "HISS": 79, "r²SCAN": 75}, "Huang_Rhys_factor": {"HSE06": 15.0, "DD-r²SCAN": 16.0, "HISS": 16.0, "r²SCAN": 15.0}}], "electron_capture": {"reaction": "Tc_Mg(+1) + e⁻ → Tc_Mg(0)", "centre": "attractive", "energy_released_eV": {"HSE06": 2.44, "DD-r²SCAN": 3.39, "HISS": 3.11, "r²SCAN": 2.27}, "barrier_rests_on_an_extended_curve_in": "HSE06, DD-r²SCAN, HISS and r²SCAN", "Marcus's_barrier_eV": {"HSE06": 0.32, "DD-r²SCAN": 0.88, "HISS": 0.66, "r²SCAN": 0.27}, "emitted_light_eV": {"HSE06": 1.23, "DD-r²SCAN": 2.11, "HISS": 1.82, "r²SCAN": 1.1}, "its_width_at_0_K_eV": {"HSE06": 0.72}, "absorbed_light_that_frees_the_carrier_eV": {"HSE06": 3.63, "DD-r²SCAN": 4.67, "HISS": 4.37, "r²SCAN": 3.41}, "doubts_on_the_cross_section": "The coupling along the line is very weak, as it is where symmetry forbids it, so other vibrations, or a band just past the edge, may carry the capture. The coupling is that of one of several orbitals of nearly the same energy, so the carrier's own may differ. An attractive centre often captures much faster through its hydrogen-like states.", "direct_multiphonon_cross_section_at_300_K_cm²": {"HSE06": 1.2e-23, "DD-r²SCAN": "under 1e-24", "HISS": "under 1e-24", "r²SCAN": 3.1e-23}, "in_HSE06": {"coupling_eV_per_u½Å": 0.0, "coupling_taken_at": "Tc_Mg(+1)", "Sommerfeld_factor_at_300_K": 9.9, "coefficient_at_300_K_cm³_per_s": 2.4e-16, "cross_section_cm²": {"150 K": 1.7e-23, "450 K": 1.5e-23}, "its_activation_energy_near_300_K_eV": 0.0}}, "hole_capture": {"reaction": "Tc_Mg(0) + h⁺ → Tc_Mg(+1)", "centre": "neutral", "energy_released_eV": {"HSE06": 4.1, "DD-r²SCAN": 5.23, "HISS": 4.7, "r²SCAN": 3.42}, "barrier_rests_on_an_extended_curve_in": "HSE06, HISS and r²SCAN", "barrier_on_the_curves_eV": {"DD-r²SCAN": "over 2.5"}, "Marcus's_barrier_eV": {"HSE06": 1.76, "DD-r²SCAN": "over 2.5", "HISS": 2.31, "r²SCAN": 1.11}, "emitted_light_eV": {"HSE06": 2.91, "DD-r²SCAN": 3.95, "HISS": 3.44, "r²SCAN": 2.28}, "its_width_at_0_K_eV": {"DD-r²SCAN": 0.75}, "absorbed_light_that_frees_the_carrier_eV": {"HSE06": 5.31, "DD-r²SCAN": 6.51, "HISS": 5.99, "r²SCAN": 4.59}, "doubts_on_the_cross_section": "In HSE06 the capture releases over three times its relaxation energy, where one vibration gives far too little, and other routes usually take over. The coupling along the line is very weak, as it is where symmetry forbids it, so other vibrations, or a band just past the edge, may carry the capture. The coupling is that of one of several orbitals of nearly the same energy, so the carrier's own may differ.", "direct_multiphonon_cross_section_at_300_K_cm²": {"HSE06": "under 1e-24", "DD-r²SCAN": "under 1e-24", "HISS": "under 1e-24", "r²SCAN": "under 1e-24"}, "in_HSE06": {"coupling_eV_per_u½Å": 0.0001, "coupling_taken_at": "Tc_Mg(+1)", "Sommerfeld_factor_at_300_K": 1.0}}, "agreement_between_methods": {"the_level_lies": {"in the gap's upper half": "HSE06, DD-r²SCAN, HISS and r²SCAN"}, "the_lower_barrier_on_the_curves_is": {"the electron's": "HSE06, DD-r²SCAN, HISS and r²SCAN"}, "the_electron's_capture_is": {"inverted": "HSE06, DD-r²SCAN, HISS and r²SCAN"}, "the_hole's_capture_is": {"inverted": "HSE06, DD-r²SCAN, HISS and r²SCAN"}, "range_of_λ_among_the_hybrids_as_percent_of_its_mean": 6}, "atoms_in_HSE06": {"orbital_that_takes_the_carrier": "By Löwdin's projections at x = 0.5 and one k-point, which can make like atoms differ, it has 85% on Tc1 (mostly d), and 0% on the half of the atoms that is furthest from the defect.", "bonds_and_near_distances_that_change_most_Å_from_+1_to_0": ["O1–Mg3 2.188 → 2.071", "O2–Mg4 2.188 → 2.071", "O1–Tc1 2.047 → 2.150", "O2–Tc1 2.047 → 2.150", "Mg2–O5 2.118 → 2.026", "Mg1–O4 2.118 → 2.026"], "columns": "atom | place at x = 0, in Å from the defect's middle | move to x = 1, in Å | moments at x = 0 and 1, in μB | Bader charges likewise", "nearest_atoms": ["Tc1 | 0.00 0.00 0.00 | 0.00 0.00 0.00 | 1.59 0.81 | 1.62 1.09", "O1 | 0.00 -2.05 0.00 | 0.00 -0.10 0.00 | 0.09 0.03 | -1.57 -1.63", "O2 | 0.00 2.05 0.00 | 0.00 0.10 0.00 | 0.09 0.03 | -1.58 -1.63", "O3 | 0.00 0.00 -2.12 | 0.00 0.00 -0.03 | 0.03 0.03 | -1.60 -1.63", "O4 | -2.12 0.00 0.00 | -0.09 0.00 0.00 | 0.03 0.00 | -1.60 -1.65", "O5 | 2.12 0.00 0.00 | 0.09 0.00 0.00 | 0.03 0.00 | -1.60 -1.65", "O6 | 0.00 0.00 2.12 | 0.00 0.00 0.03 | 0.03 0.03 | -1.60 -1.63"]}, "curves_in_HSE06": {"columns": "x | Q in u½Å | the cell's energy in eV above its own minimum, of Tc_Mg(+1) | of Tc_Mg(0). Brackets mark a point that the curve leaves out, as one charge's electrons are changing their state there or before it, and a dash one that wasn't obtained.", "points": ["-1.72 | -1.84 | 2.612 | –", "-1.28 | -1.37 | 1.409 | –", "-0.85 | -0.91 | 0.608 | –", "-0.42 | -0.45 | 0.144 | (1.558)", "0.00 | 0.00 | 0.000 | 0.787", "0.25 | 0.27 | 0.050 | 0.447", "0.50 | 0.53 | 0.200 | 0.198", "0.75 | 0.80 | 0.446 | 0.049", "1.00 | 1.07 | (0.772) | 0.000", "1.42 | 1.52 | (1.498) | 0.139", "1.87 | 2.00 | – | 0.600", "2.33 | 2.49 | – | 1.402", "2.81 | 3.00 | – | 2.605"]}, "host_crystal": {"primitive_cell_Å": ["2.1019 -2.1019 0.0000", "-2.1019 0.0000 -2.1019", "2.1019 2.1019 0.0000"], "supercell_matrix": [[1, 4, 5], [-1, -2, 3], [3, -2, -1]], "nearest_image_Å": 12.6, "means_over_directions_in_r²SCAN": {"optical_permittivity": 3.01, "static_permittivity": 9.8, "mean_longitudinal_optical_phonon_meV": 89}, "masses_of_one_band_and_valley_in_HSE06": {"electron": {"density_of_states": 0.36, "harmonic_mean": 0.36}, "hole": {"density_of_states": 2.3, "harmonic_mean": 0.86}}}, "notes_on_the_results": {"notes_with_values_in_HSE06_unless_they_name_another_method": ["In HSE06, DD-r²SCAN, HISS and r²SCAN the carrier changes its orbital on the defect between the minima. The curves keep to one orbital, so barriers beyond that change are less sure."]}, "run_times": ["HSE06 relaxation and search for lower electronic states in our DFT code, 3 runs (160 atoms): 34 to 68 s each on one H100.", "HSE06 in our DFT code: both charges' relaxations, the points of both curves, and the searches for lower electronic states (160 atoms): 302 s on one H100.", "HSE06 relaxation of the perfect supercell, and band edges in the primitive cell, in our DFT code (160 atoms): 14 s on one H200.", "HSE06 electron–phonon couplings with the band edges in our DFT code (160 atoms): 92 s on one H100.", "DD-r²SCAN in our DFT code: both charges' relaxations, the points of both curves, and the searches for lower electronic states (160 atoms): 410 s on one H100.", "DD-r²SCAN relaxation of the perfect supercell, and band edges in the primitive cell, in our DFT code (160 atoms): 20 s on one H200.", "HISS in our DFT code: both charges' relaxations, the points of both curves, and the searches for lower electronic states (160 atoms): 379 s on one H100.", "HISS relaxation of the perfect supercell, and band edges in the primitive cell, in our DFT code (160 atoms): 35 s on one H200.", "r²SCAN in our DFT code: both charges' relaxations, the points of both curves, and the searches for lower electronic states (160 atoms): 1,383 s on 32 vCPUs (AMD EPYC 9755).", "r²SCAN relaxation of the perfect supercell, and band edges in the primitive cell, in our DFT code (160 atoms): 13 s on 32 vCPUs (AMD EPYC)."]}